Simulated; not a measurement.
{"material": "amorphous SiO₂/largely crystalline HfO₂ with an oxide layer of 75% B and 25% Pm", "family": "dipole layers between amorphous silica and largely crystalline hafnia", "design": {"dopant": "B", "codopant": "Pm", "share": 25}, "added_cations_1e14_per_cm2": {"B": 5.44, "Pm": 1.81}, "method": "Learned potentials made this structure. NEP89 quenched the two films, and PET-MAD relaxed them, and then, with every mass set to 25 u, melted the middle of the stack at 5000 K, held it at 3200 K for 4.5 ps, cooled it to 1400 K in 9 ps and then to 100 K, and relaxed it. r²SCAN in our DFT code at 500 eV (PAW, Γ point, dipole correction) then relaxed it for up to 12 steps, towards 0.12 eV/Å. Atoms tagged 0 stayed where the potentials put them, and those tagged 2 moved as one body. The undoped stacks' and crystalline oxides' values were calculated beforehand in our DFT code, with the same PAW files. A threshold shift is the vacuum step of a blank, which is the same stack with a layer of HfO₂, less this stack's. The learned potential is poor for open 4f shells, so it melted La in place of Pm, and only the DFT relaxation tells the two apart. There Pm is trivalent, with its 4f electrons held in the core, so their levels are left out of the gap.", "check_against_measurements": "This method missed its check: for six elements, differences between mean shifts were 0.32 V off, where 0.25 was allowed and predicting no change gives 0.44. That supports a large change's direction, and not its size. The other quantities are unchecked. No measured shift was compared for B. No measured shift was compared for Pm.", "limits": "There is no silicon channel, gate metal or fixed charge, and the layer was put at the interface by hand. The potentials have no explicit long-range electrostatics. PET-MAD's energies favour large dipoles more than r²SCAN's do, so it probably exaggerates differences between layers. The slab's free faces can set its gap. The melt's height is fixed by an assumed volume for each oxide, which the added thickness mostly repeats.", "note": "This is one small glass. Its step scatters from glass to glass by 0.6 to 1.2 V, depending on the layer, so only the mean of many is a prediction. A state's shares are as our DFT code divides it among the atoms, and another division would give other shares.", "caution": "Some of these results are doubtful; see the notes after them.", "zero_of_the_shifts": "The blank only adds HfO₂ to HfO₂, which should shift nothing, yet its vacuum step lies 0.26 ± 0.05 V from that of the stack with no layer, for an unknown cause. So the zero of these shifts is unsure by about that much, and those from the blank were mostly more negative than the measured ones.", "threshold_shift_of_all_cells_V": {"mean": -0.311, "standard_error": 0.077, "cells": 128, "mean_from_the_stack_with_no_layer": -0.047}, "r2SCAN": {"vacuum_step_hafnia_less_silica_eV": -0.695, "slab_gap_eV": 4.05, "highest_filled_state_shares": {"Si": 0.0, "O": 0.94, "Hf": 0.02, "B": 0.01, "Pm": 0.02}, "lowest_empty_state_shares": {"Si": 0.0, "O": 0.4, "Hf": 0.6, "B": 0.0, "Pm": 0.0}, "threshold_shift_V": -0.921, "largest_force_left_eV_per_angstrom": 1.767, "dopants": {"B": {"effective_coordination_number": 3.11, "oxygen_bond_angstrom": 1.383, "share_of_its_oxygens_on_Si": 0.29, "share_of_its_oxygens_on_Hf": 0.53}, "Pm": {"effective_coordination_number": 4.86, "oxygen_bond_angstrom": 2.323, "share_of_its_oxygens_on_Si": 0.18, "share_of_its_oxygens_on_Hf": 0.64}}, "Si_O_Si_bridges": 45, "oxygens_on_one_Si": 6, "O_O_bonds": 0}, "structure_from_the_learned_potentials": {"cell_angstrom": [10.5, 10.5, 29.0], "elements": "Si O Si O O O O O O Si O O O O Si Si O Si O Si O O O O Si O Si Si O O Si O O Si Si Si O O O Si O Si O O O Si Si Si Si O O O O O O O O O O O Si Si O O Si O O Si O O O O Hf O O O O O O O O O O O Hf Hf Hf O Hf O O O O O Hf Hf O O Hf O Hf O O O Hf O O O O Hf Hf O O Hf O O O O Hf Hf O O Hf Hf O O Hf O O Hf O O O Hf Hf O O O Hf O Hf O Hf O O O O O B Pm O O B O B O O O B B O O B Pm", "tags": "11101010110010101110000110000110000010011010110111100110111000100001110011112122211211121222111221212222121122212221211121121112211112211221222211111111111111111111", "positions_angstrom": [[5.403, 9.485, 11.678], [10.153, 0.984, 10.42], [2.486, 9.14, 11.93], [9.895, 1.526, 6.36], [4.83, 1.251, 15.608], [2.95, 8.216, 5.637], [4.014, 9.055, 12.47], [3.954, 6.67, 9.062], [5.943, 2.578, 12.665], [8.65, 1.066, 11.078], [7.539, 0.433, 5.591], [5.524, 9.154, 5.562], [1.501, 7.82, 12.17], [8.316, 4.594, 8.003], [7.719, 10.222, 13.732], [4.426, 3.384, 8.885], [3.418, 2.014, 12.703], [7.018, 5.248, 8.821], [1.844, 2.138, 10.699], [0.412, 2.685, 6.902], [1.203, 8.597, 7.549], [1.874, 0.763, 8.527], [1.94, 2.366, 6.486], [6.425, 6.789, 8.548], [10.489, 3.899, 13.362], [10.326, 4.081, 6.337], [7.068, 9.426, 6.032], [8.041, 10.284, 8.632], [0.317, 2.795, 8.531], [5.496, 8.58, 10.3], [1.889, 1.686, 12.247], [9.375, 7.399, 7.583], [2.1, 6.208, 7.132], [9.219, 7.242, 5.965], [4.06, 9.236, 6.292], [2.875, 1.327, 7.337], [8.094, 2.575, 10.871], [3.12, 4.274, 8.557], [8.546, 5.795, 5.64], [8.253, 4.107, 11.401], [6.627, 9.4, 12.774], [1.636, 7.568, 6.359], [5.603, 4.2, 14.327], [5.764, 4.244, 8.532], [7.627, 5.151, 10.326], [4.753, 2.031, 11.745], [8.265, 1.59, 6.468], [5.097, 7.798, 8.896], [1.354, 7.615, 10.532], [4.55, 2.978, 10.451], [7.799, 10.428, 10.221], [0.289, 7.352, 5.432], [3.415, 0.221, 6.293], [1.135, 4.963, 13.808], [2.423, 8.887, 10.298], [9.588, 9.929, 8.296], [9.791, 4.315, 11.874], [5.145, 0.538, 11.259], [8.492, 0.685, 12.64], [7.849, 1.303, 8.047], [10.303, 8.498, 8.346], [2.657, 5.803, 8.606], [1.638, 6.178, 9.828], [7.112, 9.356, 7.664], [8.732, 4.411, 6.459], [4.313, 8.902, 7.843], [8.168, 8.371, 5.431], [0.868, 1.625, 9.516], [1.825, 0.036, 12.507], [10.434, 8.075, 9.902], [4.19, 2.051, 7.983], [7.878, 3.098, 5.966], [0.723, 10.173, 18.04], [0.546, 3.17, 19.618], [9.265, 5.985, 17.858], [0.73, 0.645, 19.899], [0.68, 4.205, 23.568], [6.462, 0.961, 17.327], [4.182, 4.205, 23.568], [0.681, 9.454, 23.569], [9.433, 1.796, 21.559], [4.174, 0.442, 19.74], [0.995, 5.113, 16.201], [7.682, 9.453, 23.568], [7.618, 9.902, 18.024], [4.945, 7.443, 16.427], [6.053, 7.442, 19.52], [4.183, 9.453, 23.568], [4.194, 4.765, 18.244], [5.932, 9.771, 21.749], [5.93, 1.798, 21.559], [9.433, 9.77, 21.748], [7.497, 0.595, 19.816], [2.027, 1.152, 17.594], [0.446, 4.622, 17.997], [2.431, 8.303, 23.139], [4.178, 7.013, 23.506], [5.828, 3.535, 17.983], [9.433, 3.054, 23.141], [9.32, 3.981, 14.421], [4.182, 5.638, 22.038], [7.684, 4.204, 23.569], [7.684, 7.012, 23.509], [4.183, 1.764, 23.515], [9.453, 7.145, 19.445], [2.432, 4.522, 21.75], [0.773, 5.942, 19.728], [3.217, 6.667, 17.766], [9.433, 4.518, 21.746], [5.932, 3.053, 23.142], [9.433, 8.302, 23.14], [3.721, 8.805, 15.696], [0.682, 7.012, 23.513], [4.183, 0.391, 22.043], [2.426, 7.049, 21.555], [4.141, 5.916, 19.962], [0.683, 1.763, 23.514], [9.392, 0.571, 18.055], [7.585, 4.631, 18.156], [2.464, 7.383, 19.4], [2.434, 1.801, 21.56], [8.75, 8.893, 16.714], [9.344, 2.052, 19.434], [2.432, 3.055, 23.143], [2.392, 3.89, 18.109], [4.267, 8.526, 19.979], [2.305, 2.196, 19.356], [5.933, 4.521, 21.75], [5.933, 7.046, 21.557], [5.913, 2.032, 19.34], [7.881, 8.445, 19.471], [7.064, 4.736, 16.118], [7.598, 3.147, 19.68], [7.683, 0.388, 22.041], [0.682, 5.64, 22.039], [9.286, 3.435, 17.841], [5.88, 8.731, 17.846], [7.682, 1.762, 23.511], [0.684, 0.391, 22.042], [7.682, 5.898, 19.928], [7.684, 5.638, 22.039], [9.435, 7.046, 21.557], [5.932, 8.303, 23.138], [2.433, 9.774, 21.751], [7.307, 4.492, 12.713], [4.657, 5.246, 16.181], [6.338, 7.308, 15.151], [0.5, 8.356, 18.976], [5.786, 4.73, 15.583], [8.304, 6.176, 14.631], [8.94, 9.345, 14.401], [0.77, 2.425, 13.129], [9.553, 9.336, 15.682], [10.435, 6.755, 14.863], [3.781, 9.674, 19.374], [0.322, 9.795, 15.986], [7.027, 0.473, 15.011], [5.98, 6.149, 18.068], [6.068, 0.93, 15.948], [0.708, 5.659, 14.974], [2.712, 9.358, 18.588], [4.15, 3.026, 19.682], [6.291, 3.75, 13.266], [2.891, 0.206, 15.361]]}, "structure_after_r2SCAN": {"cell_angstrom": [10.5, 10.5, 29.0], "elements": "Si O Si O O O O O O Si O O O O Si Si O Si O Si O O O O Si O Si Si O O Si O O Si Si Si O O O Si O Si O O O Si Si Si Si O O O O O O O O O O O Si Si O O Si O O Si O O O O Hf O O O O O O O O O O O Hf Hf Hf O Hf O O O O O Hf Hf O O Hf O Hf O O O Hf O O O O Hf Hf O O Hf O O O O Hf Hf O O Hf Hf O O Hf O O Hf O O O Hf Hf O O O Hf O Hf O Hf O O O O O B Pm O O B O B O O O B B O O B Pm", "tags": "11101010110010101110000110000110000010011010110111100110111000100001110011112122211211121222111221212222121122212221211121121112211112211221222211111111111111111111", "positions_angstrom": [[5.313, 9.438, 11.487], [10.246, 0.868, 10.425], [2.421, 9.187, 11.804], [9.895, 1.526, 6.36], [4.635, 0.627, 14.943], [2.95, 8.216, 5.637], [3.945, 9.037, 12.296], [3.954, 6.67, 9.062], [6.194, 2.296, 12.313], [8.744, 0.997, 11.086], [7.539, 0.433, 5.591], [5.524, 9.154, 5.562], [1.445, 7.884, 12.124], [8.316, 4.594, 8.003], [7.706, 9.894, 13.486], [4.426, 3.384, 8.885], [3.527, 2.004, 12.59], [7.035, 5.215, 8.844], [1.824, 2.222, 10.677], [0.412, 2.685, 6.902], [1.203, 8.597, 7.549], [1.874, 0.763, 8.527], [1.94, 2.366, 6.486], [6.445, 6.741, 8.503], [10.666, 4.047, 13.427], [10.326, 4.081, 6.337], [7.068, 9.426, 6.032], [8.041, 10.284, 8.632], [0.317, 2.795, 8.531], [5.518, 8.502, 10.188], [1.98, 1.782, 12.218], [9.375, 7.399, 7.583], [2.1, 6.208, 7.132], [9.219, 7.242, 5.965], [4.06, 9.236, 6.292], [2.875, 1.327, 7.337], [8.365, 2.556, 10.851], [3.12, 4.274, 8.557], [8.546, 5.795, 5.64], [8.392, 4.077, 11.414], [6.554, 9.326, 12.499], [1.636, 7.568, 6.359], [5.34, 3.892, 13.647], [5.764, 4.244, 8.532], [7.665, 5.08, 10.351], [4.8, 1.912, 11.589], [8.265, 1.59, 6.468], [5.115, 7.749, 8.819], [1.287, 7.603, 10.506], [4.556, 2.998, 10.431], [7.82, 10.441, 10.213], [0.289, 7.352, 5.432], [3.415, 0.221, 6.293], [1.149, 5.316, 13.754], [2.312, 8.901, 10.191], [9.588, 9.929, 8.296], [9.873, 4.398, 11.986], [5.007, 0.445, 10.958], [8.536, 0.543, 12.625], [7.849, 1.303, 8.047], [10.303, 8.498, 8.346], [2.657, 5.803, 8.606], [1.628, 6.175, 9.821], [7.112, 9.356, 7.664], [8.732, 4.411, 6.459], [4.313, 8.902, 7.843], [8.168, 8.371, 5.431], [0.879, 1.624, 9.512], [1.82, 0.108, 12.429], [10.361, 8.031, 9.889], [4.19, 2.051, 7.983], [7.878, 3.098, 5.966], [0.28, 9.596, 17.384], [0.132, 2.713, 18.864], [8.711, 5.511, 17.056], [0.298, 0.174, 19.184], [0.255, 3.656, 22.826], [6.005, 0.453, 16.85], [3.756, 3.656, 22.826], [0.256, 8.905, 22.826], [9.008, 1.246, 20.817], [3.77, -0.1, 19.023], [0.832, 5.643, 16.109], [7.256, 8.904, 22.826], [7.349, 9.413, 17.26], [4.57, 7.002, 15.751], [5.686, 6.983, 18.8], [3.758, 8.904, 22.826], [3.77, 4.256, 17.497], [5.507, 9.222, 21.006], [5.505, 1.248, 20.817], [9.008, 9.221, 21.006], [7.16, 0.05, 19.088], [1.622, 0.624, 16.945], [0.028, 4.139, 17.202], [2.006, 7.754, 22.397], [3.753, 6.464, 22.764], [5.402, 3.018, 17.287], [9.007, 2.505, 22.399], [9.653, 3.981, 14.669], [3.757, 5.089, 21.296], [7.259, 3.655, 22.827], [7.259, 6.463, 22.767], [3.758, 1.214, 22.773], [9.057, 6.653, 18.678], [2.006, 3.973, 21.008], [0.299, 5.37, 18.932], [3.058, 6.267, 17.095], [9.008, 3.969, 21.004], [5.507, 2.504, 22.4], [9.008, 7.753, 22.397], [3.327, 8.261, 14.989], [0.257, 6.463, 22.77], [3.758, -0.158, 21.301], [2.001, 6.5, 20.812], [3.632, 5.322, 19.245], [0.258, 1.214, 22.772], [9.024, 0.135, 17.29], [7.132, 4.088, 17.54], [2.074, 6.836, 18.668], [2.009, 1.252, 20.818], [8.842, 8.222, 16.269], [8.933, 1.56, 18.718], [2.007, 2.506, 22.401], [1.945, 3.386, 17.239], [3.861, 7.993, 19.258], [1.852, 1.702, 18.638], [5.508, 3.972, 21.008], [5.508, 6.497, 20.814], [5.478, 1.505, 18.66], [7.506, 7.96, 18.725], [6.702, 4.259, 15.47], [7.162, 2.617, 19.028], [7.258, -0.161, 21.299], [0.256, 5.091, 21.296], [8.833, 2.956, 17.171], [5.543, 8.264, 17.128], [7.257, 1.213, 22.768], [0.258, -0.158, 21.3], [7.32, 5.404, 19.219], [7.259, 5.088, 21.297], [9.01, 6.497, 20.814], [5.507, 7.754, 22.396], [2.008, 9.225, 21.009], [7.459, 4.288, 12.76], [4.295, 4.81, 15.471], [6.067, 6.852, 14.55], [0.15, 7.875, 18.507], [5.449, 4.349, 14.912], [8.095, 5.946, 14.736], [8.757, 8.824, 13.949], [0.99, 2.611, 13.176], [9.7, 8.403, 15.035], [10.195, 7.024, 14.568], [3.379, 9.14, 18.648], [0.317, 9.285, 15.356], [6.943, -0.107, 14.872], [5.602, 5.632, 17.422], [5.782, 0.396, 15.475], [0.63, 6.041, 14.842], [2.324, 8.83, 17.838], [3.69, 2.509, 18.926], [6.35, 3.496, 12.928], [2.563, -0.273, 15.028]]}, "notes_on_the_results": {"known_limit": "Where our DFT code holds a lanthanide's 4f shell in the core, it uses pslibrary's PAW files with an added f projector. That projector was set by agreement with VASP, so a repeat in VASP isn't wholly independent. "}, "run_times": ["melt and quench of 2 cells with the learned potential PET-MAD, 64 runs (164 atoms): 3,337 to 7,454 s each on 4 vCPUs (AMD EPYC).", "r²SCAN relaxation in our DFT code, 128 runs (164 atoms): 127 to 736 s each on 16 vCPUs (AMD EPYC, Intel Xeon).", "HSE06 single point in our DFT code, 4 runs (164 atoms): 388 to 731 s each on 16 vCPUs (AMD EPYC, Intel Xeon)."]}